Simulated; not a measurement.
{"formula": "MgGeWO6", "space_group": "P-31c", "property": "elastic stiffness", "method": {"name": "r²SCAN, from the stresses under strains of about 1% with the atoms relaxed, at 0 K", "program": "dft", "known_error": "In our tests of r²SCAN on semiconductors and insulators without moments, the bulk modulus was typically 6% from the measured one (167 crystals), and the shear modulus 4%, mostly too high (57)."}, "notes": ["The constants are the independent ones, in Voigt's notation, with x along a and y in the plane of a and b.", "The first three moduli are a polycrystal's, as Hill's means of Reuss's and Voigt's bounds, and they give the sound speeds and the Debye temperature. The hydrostatic bulk modulus is a single crystal's, in the limit of zero pressure. The minimum conductivity is Cahill's estimate of what vibrations alone would carry in the same solid fully disordered, at high temperature, and isn't the crystal's.", "An elastically stable crystal can still have unstable vibrations.", "The values leave out spin–orbit coupling.", "The remaining notes are on the crystal's structure and ground state.", "The gap in r²SCAN is typically 20 to 30% too narrow, by our tests."], "values": {"bulk_modulus_GPa": 140, "shear_modulus_GPa": 72.5, "young_modulus_GPa": 186, "poisson_ratio": 0.28, "elastically_stable": true, "elastic_constants_GPa": {"C11": 318, "C12": 144, "C13": 64.4, "C33": 174, "C44": 55.5, "C15": -1.0}, "density_g_per_cm3": 6.47, "hydrostatic_bulk_modulus_GPa": 130, "bulk_modulus_bounds_GPa": [130, 151], "shear_modulus_bounds_GPa": [69.8, 75.3], "universal_anisotropy_index": 0.55, "bulk_over_shear_modulus": 1.94, "young_moduli_along_x_y_z_GPa": [245, 245, 156], "linear_compressibilities_along_x_y_z_per_TPa": [1.52, 1.52, 4.63], "longitudinal_sound_speed_km_per_s": 6.05, "transverse_sound_speed_km_per_s": 3.35, "mean_sound_speed_km_per_s": 3.73, "debye_temperature_K": 503, "minimum_lattice_thermal_conductivity_W_per_m_K": 1.5}, "structure": {"cell": {"a": 4.969, "c": 9.044}, "sites": [["Mg", "2b", 0, 0, 0], ["Ge", "2c", "1/3", "2/3", 0.25], ["W", "2d", "2/3", "1/3", 0.25], ["O", "12i", 0.0044, 0.3596, 0.1355]], "relaxed_in": "r²SCAN", "starting_structure": "a calculated one from the Alexandria database"}, "ground_state": {"method": "r²SCAN", "program": "dft", "energy_above_hull_meV_per_atom": 127, "magnetic_order": "none"}, "run_times": {"this_property": ["r²SCAN relaxation in a fixed cell for the elastic constants, 5 runs (18 atoms, 144 k-points): from 6 s (2 steps) to 20 s (6 steps) on 16 vCPUs (Intel Xeon), summing to 76 s."]}}